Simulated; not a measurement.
{"formula": "NiZn", "space_group": "C2/m", "property": "relaxed structure and formation energy", "method": {"name": "r²SCAN", "program": "dft", "known_error": "On alloys and other crystals with few anions or none in our tests, it missed measured formation enthalpies by 0.05 eV per atom and volumes by 1.5% on average. Its competing phases and elements may have used any of our builds. Put on one zero, their energies agreed within 0.13 meV per atom in nine of ten, but about one magnetic run in fifty ended in another state."}, "notes": ["A learned potential took the relaxation's first steps, and DFT finished it. No distortion of lower symmetry was looked for, except any that an order of spins or orbitals brings, so the crystal may be unstable against one.", "The hull is built from a list of measured and predicted phases of these elements, in the same method. Most of those were relaxed by a learned potential and then loosely by DFT, which in a few left the potential's cell as it was.", "In our tests the cohesive energies of 22 transition metals missed by 0.4 eV per atom on average, and a compound carries its elements' errors in proportion.", "The states at the Fermi level are averaged over about 0.1 eV.", "The formation energy is relative to ferromagnetic fcc Ni and hcp Zn."], "values": {"formation_energy_eV_per_atom": -0.186, "energy_above_hull_meV_per_atom": 68, "cohesive_energy_eV_per_atom": 3.25, "band_gap_eV": 0.0, "states_at_fermi_level_per_eV_per_atom": 0.47, "unenhanced_sommerfeld_coefficient_mJ_per_K2_per_mol_of_atoms": 1.12, "density_g_per_cm3": 8.83, "volume_Å3_per_atom": 11.67, "magnetic_order": "none", "dimensions_of_bonding": 3, "is_polar": false, "nearest_neighbours_Å": {"Ni–Zn": 2.48}, "neighbours": {"Ni": "7 Zn at 2.48 to 2.51 Å and 5 Ni (2 at 2.55, 2 at 2.62 and 1 at 2.80 Å) [anticuboctahedron]", "Zn": "7 Ni at 2.48 to 2.51 Å and 5 Zn (2 at 2.62, 2 at 2.67 and 1 at 2.69 Å) [anticuboctahedron]"}, "lowest_mixture_of_other_formulas": [{"formula": "Ni5Zn6", "space_group": "Immm", "share_of_atoms": 0.611, "formation_energy_eV_per_atom": -0.209, "structure_is_from": "Alexandria"}, {"formula": "Ni4Zn3", "space_group": "R-3", "share_of_atoms": 0.389, "formation_energy_eV_per_atom": -0.193, "structure_is_from": "Alexandria"}], "energy_above_that_mixture_meV_per_atom": 17}, "measured": ["Measured on ZnNi (Pm-3m): volume 12.30 Å³/atom (diffraction)."], "structure": {"cell": {"a": 9.041, "b": 2.621, "c": 4.241, "beta": 111.72}, "sites": [["Ni", "4i", 0.1285, 0, 0.3119], ["Zn", "4i", 0.3807, 0, 0.1936]], "relaxed_in": "r²SCAN", "before_relaxation": {"source": "a calculated one from the Alexandria database", "space_group": "C2/m", "cell": {"a": 9.227, "b": 2.65, "c": 4.318, "beta": 112.33}, "sites": [["Ni", "4i", 0.1289, 0, 0.3074], ["Zn", "4i", 0.3811, 0, 0.1982]]}}, "notes_on_the_results": {"notes": ["The crystal lies 68 meV per atom above another structure of this formula, a measured one (COD 1538139) in space group P4/mmm. That structure has a formation energy of −0.254 eV per atom and 11.6 Å³ per atom, and is listed with 2 atoms in its primitive cell. On its own mesh of k-points, that structure's gap is zero in r²SCAN.", "No lower state came from starting with parallel or opposed spins."]}, "run_times": {"relaxation_and_ground_state": ["The learned potential PET-OMat, first guess at the structure, which DFT may not use (4 atoms): 13 s on 4 vCPUs (AMD EPYC).", "r²SCAN single point, 10 runs: from 8 s (4 atoms, 864 k-points, light settings) to 72 s (4 atoms, 800 k-points, spin-polarised, light settings) on 4 vCPUs (Intel Xeon), summing to 4.0 min.", "r²SCAN single point, 2 runs (8 atoms, spin-polarised, light settings): 8 s (432 k-points) and 22 s (400 k-points) on 16 vCPUs (Intel Xeon).", "r²SCAN relaxation, 2 runs (4 atoms, 6 steps): 13 s (972 k-points) and 29 s (4,800 k-points) on 16 vCPUs (Intel Xeon).", "r²SCAN single point with band energies (4 atoms, 1,024 k-points, bands at 1,148 k-points): 16 s on 16 vCPUs (Intel Xeon).", "Together these used 40 vCPU-minutes."]}}